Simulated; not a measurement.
{"formula": "Ba2IrPt3Sb4", "space_group": "P-4m2", "property": "electric field gradients and quadrupole couplings", "method": {"name": "r²SCAN", "program": "dft", "known_error": "These runs use's own PAW data, which differ from the ground state's."}, "notes": ["The gradients are for atoms at rest. Vzz is the tensor's principal value of largest size. A coupling is the size of eQVzz/h, for the isotope's tabulated quadrupole moment Q (Stone, IAEA, INDC(NDS)-0833, 2021). A site's number counts its element's sites in the structure's order.", "Spin–orbit coupling is left out, which can move the gradients at and beside Ir, Pt and Sb. In our tests it moved some heavy elements' by next to nothing, and Bi's in Bi₂Se₃ by over half."], "caution": "Some of these results are doubtful; see the notes after them.", "values": {"sites": {"Ba": {"Vzz_1e21_V_per_m2": -0.77, "asymmetry": 0.77, "isotope": "137Ba", "quadrupole_coupling_size_MHz": 4.37, "highest_NQR_line_MHz": 2.39}, "Ir": {"Vzz_1e21_V_per_m2": 3.04, "asymmetry": 0.0, "Vzz_axis": "along c", "isotope": "191Ir", "quadrupole_coupling_size_MHz": 60.1, "highest_NQR_line_MHz": 30.0}, "Pt1": {"Vzz_1e21_V_per_m2": 4.16, "asymmetry": 0.0}, "Pt2": {"Vzz_1e21_V_per_m2": null}, "Sb1": {"Vzz_1e21_V_per_m2": -19.3, "asymmetry": 0.0, "isotope": "121Sb", "quadrupole_coupling_size_MHz": 253, "highest_NQR_line_MHz": 76.0}, "Sb2": {"Vzz_1e21_V_per_m2": -19.1, "asymmetry": 0.0, "isotope": "121Sb", "quadrupole_coupling_size_MHz": 251, "highest_NQR_line_MHz": 75.3}, "Sb3": {"Vzz_1e21_V_per_m2": -3.19, "asymmetry": 0.75, "isotope": "121Sb", "quadrupole_coupling_size_MHz": 41.9, "highest_NQR_line_MHz": 11.5}}}, "structure": {"cell": {"a": 4.779, "c": 10.56}, "sites": [["Ba", "2g", 0, 0.5, 0.2469], ["Ir", "1a", 0, 0, 0], ["Pt", "1b", 0.5, 0.5, 0], ["Pt", "2g", 0, 0.5, 0.6207], ["Sb", "1c", 0.5, 0.5, 0.5], ["Sb", "1d", 0, 0, 0.5], ["Sb", "2g", 0, 0.5, 0.8807]], "relaxed_in": "r²SCAN", "starting_structure": "a calculated one from the Alexandria database"}, "ground_state": {"method": "r²SCAN", "program": "dft", "energy_above_hull_meV_per_atom": 54, "magnetic_order": "none"}, "notes_on_the_results": {"notes": ["In 10²¹ V/m², Vzz comes out as +0.5 (asymmetry 0.78) at Pt2. That isn't given as a value, since it changes much with the k-points.", "At Ir, a coarser mesh of k-points changes the gradient by 5%.", "By Löwdin's projections in the DFT code, Ir's d orbitals hold 8.28 electrons, and dxy + dx²−y² − (dxz + dyz)/2 − dz² is −0.08, with z along the axis of Vzz. These counts move charge from anions to cations, so they compare only between sites with like neighbours, and to about 0.03 electron. A positive imbalance makes Vzz more positive, but uneven p orbitals, which aren't counted, often outweigh it.", "The gradient at Pt1 is what is left of large parts that cancel.", "The gradient at Ir is less sure than the known error says.", "At Ba, Pt1, Sb1, Sb2 and Sb3, a coarser mesh of k-points may change the gradient by up to a quarter, or by 0.04 × 10²¹ V/m² where it is small.", "We haven't compared a gradient at Pt1 with measurement, so the known error doesn't cover it."]}, "run_times": {"this_property": ["r²SCAN single point with electric field gradients (10 atoms, 1,620 k-points): 2.0 min on 4 vCPUs (Intel Xeon).", "r²SCAN single point with electric field gradients on a coarser k-mesh as a check (10 atoms, 768 k-points): 2.3 min on 4 vCPUs (Intel Xeon).", "r²SCAN single point (10 atoms, 384 k-points): 42 s on 4 vCPUs (AMD EPYC).", "Together these used 20 vCPU-minutes."]}}